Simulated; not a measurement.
{"formula": "Hg2As3Br", "space_group": "C2/c", "property": "electric field gradients and quadrupole couplings", "method": {"name": "r²SCAN+rVV10", "program": "dft", "known_error": "These runs use's own PAW data, which differ from the ground state's."}, "notes": ["The gradients are for atoms at rest. Vzz is the tensor's principal value of largest size. A coupling is the size of eQVzz/h, for the isotope's tabulated quadrupole moment Q (Stone, IAEA, INDC(NDS)-0833, 2021). A site's number counts its element's sites in the structure's order.", "Spin–orbit coupling is left out, which can move the gradients at and beside Hg. In our tests it moved some heavy elements' by next to nothing, and Bi's in Bi₂Se₃ by over half.", "We haven't compared a gradient at Hg with measurement, so the known error doesn't cover it.", "The remaining notes are on the crystal's structure and ground state.", "Without spin–orbit coupling, a narrow gap in r²SCAN+rVV10 of a compound of Sb, Te, Hg or Tl can be too wide as well as too narrow."], "caution": "Some of these results are doubtful; see the notes after them.", "values": {"sites": {"Hg": {"Vzz_1e21_V_per_m2": -54.8, "asymmetry": 0.12, "Vzz_axis": "towards a neighbouring As", "isotope": "201Hg", "quadrupole_coupling_size_MHz": 513, "highest_NQR_line_MHz": 257}, "As1": {"Vzz_1e21_V_per_m2": 11.3, "asymmetry": 0.92, "isotope": "75As", "quadrupole_coupling_size_MHz": 84.9, "highest_NQR_line_MHz": 48.0}, "As2": {"Vzz_1e21_V_per_m2": -13.8, "asymmetry": 0.73, "isotope": "75As", "quadrupole_coupling_size_MHz": 104, "highest_NQR_line_MHz": 56.4}, "Br": {"Vzz_1e21_V_per_m2": -5.38, "asymmetry": 0.18, "isotope": "79Br", "quadrupole_coupling_size_MHz": 40.2, "highest_NQR_line_MHz": 20.2}}}, "structure": {"cell": {"a": 8.121, "b": 9.32, "c": 8.171, "beta": 99.25}, "sites": [["Hg", "8f", 0.2213, 0.1321, 0.1538], ["As", "4e", 0, 0.295, 0.25], ["As", "8f", 0.1292, 0.4387, 0.4855], ["Br", "4e", 0, 0.8653, 0.25]], "relaxed_in": "r²SCAN+rVV10", "starting_structure": "a calculated one from the Materials Project"}, "ground_state": {"method": "r²SCAN+rVV10", "program": "dft", "energy_above_hull_meV_per_atom": 0, "magnetic_order": "none"}, "notes_on_the_results": {"notes": ["Among the atoms of Hg, Vzz lies along 2 different directions.", "Where the asymmetry is near 1, Vzz's sign and axis say little.", "The remaining notes are on the crystal's structure and ground state.", "Learned potentials relaxed some other structures of this formula and put them higher, and DFT didn't calculate them, so one may still be lower."]}, "run_times": {"this_property": ["r²SCAN+rVV10 single point with electric field gradients (12 atoms, 147 k-points): 26 s on 4 vCPUs (Intel Xeon)."]}}